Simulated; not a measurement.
{"formula": "Sr3W2O9", "space_group": "C2/c", "property": "point defect", "of": {"defect": "O vacancy", "site": ["O", "8f", 0.158, 0.0075, 0.4061]}, "method": {"name": "r²SCAN supercell at one k-point, searched from several starting structures in PBEsol, corrected for its size, and set against HSE06's band edges", "program": "VASP 6.6.1, with our DFT code for the band edges and the permittivity, and pydefect 0.10.1 for the correction", "known_error": "Seven anion vacancies' levels were 0.6 eV from measured ones on average; formation energies were 0.5 eV off for Schottky and Frenkel pairs, nearly all in halides, and a like calculation of neutral oxygen vacancies was 0.8 eV off."}, "notes": ["Charges from +2 to 0 were calculated, in a supercell of 84 atoms whose images lie 9.7 Å apart. There, at one mean-value k-point, away from Γ, VASP relaxed seven defect structures with PBEsol, and then, with r²SCAN, the best at each charge that the defect held. A relaxation stops, often at its first step in the second functional, once it is predicted to gain under 4 meV more in the first or 8 meV in the second, and that gain is counted. One that runs out of steps may have up to 50 meV left. The size correction (after Kumagai and Oba) uses a static permittivity of 20 to 72 by axis. Of three sites it is on the one that is lowest at a charge of +2, by 0.01 and 0.05 eV in PBEsol. Its other charges were started only there, and on another site its levels may differ. Of the five sites that O has, only three were calculated.", "Only the nearest neighbours are listed, so longer bonds may be left out. In such a compound of W, HSE06's gap may be too wide as well as too narrow, and the levels' depths err with it. The edges' error also passes into the formation energies of charged states, and of those with a shallow or localised carrier.", "The remaining notes are on the crystal's structure and ground state.", "The measured crystal that matches it was made under high pressure, and may be only metastable at normal pressure.", "In a wide-gap oxide of Ti, V, Nb, Ta, Mo or W, the gap in r²SCAN is typically 0 to 15% below the measured edge of absorption, by our tests."], "caution": "Some of these results are doubtful; see the notes after them.", "values": {"host_band_gap_eV": 4.3, "stable_charges": [2, 1, 0], "further_charges_may_be_stable": true, "transition_levels": [{"charges": "+2/+1", "above_valence_band_eV": 3.42, "below_conduction_band_eV": 0.87, "kind": "electron localised at the defect"}, {"charges": "+1/0", "above_valence_band_eV": null, "below_conduction_band_eV": null}], "formation_energy_with_fermi_level_at_valence_band_top_eV": {"+2": -5.68, "+1": -2.26, "0": 1.95}, "formation_energy_with_fermi_level_in_mid_gap_eV": -1.39, "growth_for_these_energies": {"favours_the_defect": "most", "chemical_potentials_from_elements_at_0_K_eV": {"O": -3.65}, "in_equilibrium_with": ["the phases into which the crystal would decompose, in its place", "elemental W", "solid Sr₇W₄O₁₉ from the Materials Project"]}, "opposite_growth": {"chemical_potentials_from_elements_at_0_K_eV": {"O": -1.1}, "in_equilibrium_with": ["the phases into which the crystal would decompose, in its place", "O₂ gas at 1000 K and 1 bar"], "adds_to_formation_energy_eV": 2.55}, "unpaired_electrons": {"+2": 0, "+1": 1, "0": 0}, "capture_of_a_carrier": {"charge_before": 1, "captures": "hole", "zero_phonon_line_eV": 3.42, "relaxation_energy_eV": 1.14, "mean_phonon_energy_meV": 71, "huang_rhys_factor": 16.1, "classical_barrier_to_nonradiative_capture_eV": 1.13, "emission_peak_if_radiative_eV": 2.28, "emission_width_at_300_K_eV": 0.72}}, "structure": {"cell": {"a": 9.666, "b": 5.585, "c": 13.778, "beta": 103.15}, "sites": [["Sr", "4e", 0, 0.2405, 0.25], ["Sr", "8f", 0.1036, 0.2517, 0.5629], ["W", "8f", 0.1988, 0.259, 0.844], ["O", "4e", 0, 0.7472, 0.25], ["O", "8f", 0.1163, 0.2061, 0.0906], ["O", "8f", 0.1202, 0.4829, 0.9124], ["O", "8f", 0.158, 0.0075, 0.4061], ["O", "8f", 0.2441, 0.4295, 0.2614]], "relaxed_in": "r²SCAN", "starting_structure": "a measured one from the Crystallography Open Database"}, "ground_state": {"method": "r²SCAN", "program": "our DFT code", "energy_above_hull_meV_per_atom": 17, "magnetic_order": "none"}, "notes_on_the_results": {"notes": ["Aligned by the mean electrostatic potential, HSE06's valence-band top lies 0.73 eV below r²SCAN's, and its conduction-band bottom 0.36 eV above r²SCAN's, whose gap is 3.20 eV with the supercell's settings. These values leave out spin–orbit coupling, which narrows the ground state's gap by 0.07 eV. Unless it is said below, a deep level stays put while those edges move, so its depth changes by that edge's shift.", "At the level (+2/+1) the electron is localised on a single W (one with 5 O neighbours). Its energy is taken from the orbital that it fills, in the distorted cell with that orbital empty, since r²SCAN would spread it out, and moves with the conduction-band bottom from r²SCAN to HSE06. The level (+1/0) isn't settled, since if the localised electron comes out too deep, it comes out too near the conduction band. The crossing (+2/0) doesn't depend on that, and lies 3.82 eV above the valence-band top.", "At a charge of +2, one O atom nearby moves 1.1 Å, to lie between two empty sites, and then has 2 W at 1.88 to 2.50 Å and 2 Sr at 2.54 to 2.61 Å, while 2 other O atoms move 0.7 Å. At a charge of 0, its nearest W (at first 1.80 Å away) moves about 0.1 Å inwards. At a charge of +1 the defect has the localised electron. 67% of its orbital is on one W, with 18% in all on two O nearby. The W's 5 bonds to O, of 1.81 to 2.08 Å, lengthen by between 0.00 and 0.17 Å.", "These energies put the crystal 17 meV per atom above its competing phases of other formulas, which is within the functional's error, so it is taken as level with them, which narrows the chemical potentials' range or fixes them.", "At a charge of +1 the defect can capture a hole from the valence-band top, which frees 3.42 eV. The atoms then move, by 2.7 amu^½ Å in mass-weighted distance, and give 1.14 eV to phonons, so the emission peaks at 2.28 eV. Of that relaxation, 0.36 eV is the correction for the cell's size, mostly for the ions' polarisation beyond it. The motion and its forces are only those within the cell. By the forces that set off that motion, the phonons' mean energy is 71 meV, and so the Huang–Rhys factor is 16. That makes the band 0.67 eV wide at half its height in the cold, and 0.72 eV at 300 K. The two states' parabolas cross 1.1 eV up, which is the classical barrier to capture without light. Any error in HSE06's gap passes into these energies. Stiff modes rule the phonons' mean energy, so the Huang–Rhys factor is a lower bound. The hole is taken from its band's edge, though by this method it first traps itself in this crystal, by 0.78 eV, which would lower the zero-phonon line by as much. In our tests in GaN, this method's emission peaks were 0.15 to 0.9 eV too low.", "No run was made at a negative charge, since the search stops where PBEsol shows no level of the defect's own for more electrons, so such a state isn't ruled out.", "By this method an electron also traps itself in the perfect crystal, by 0.38 eV, so no more than the rest of its depth binds it to the defect.", "These numbers aren't settled, and are only for information. Counted from the valence-band top, the runs put the level (+1/0) at 4.21 eV.", "O₂ is taken as no richer than at 1000 K and 1 bar, and all else is at 0 K. With the Fermi level less than 2.84 eV above the valence-band top its energy is below zero, so it would form until it had pushed the Fermi level back."]}, "run_times": {"this_property": ["Our DFT code, r²SCAN single point (28 atoms, 30 k-points): 15 s on 4 vCPUs (Intel Xeon 6975P-C).", "Our DFT code, HSE06 single point with band energies (28 atoms, 15 k-points, bands at 5 k-points): 2.0 min on 16 vCPUs (AMD EPYC).", "Our DFT code, r²SCAN single point with band energies (28 atoms, 54 k-points, bands at 4 k-points): 16 s on 4 vCPUs (AMD EPYC 9R45).", "Our DFT code, r²SCAN DFPT Γ-point phonons, permittivity and Born charges with their ground state (28 atoms, 30 k-points, further k-points of its own for the field's response): 6 s on one H100 GPU.", "Our DFT code, r²SCAN DFPT Γ-point phonons with their ground state (28 atoms, 120 k-points): 3.7 min on 16 vCPUs (Intel Xeon).", "pydefect, finite-size charge corrections, 11 runs: 2 to 3 s each on 4 vCPUs (AMD EPYC), summing to 28 s.", "Its runs, timed or not, include those on the perfect crystal, and any on an element, but not those behind its hull of competing phases."]}}